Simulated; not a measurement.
{"formula": "ScAl(BO3)2", "space_group": "R-3", "property": "Seebeck coefficient against doping and temperature", "of": {"carriers": "holes"}, "method": {"name": "Boltzmann equation at a constant relaxation time, on HSE06's bands with spin–orbit coupling, as our own script fitted them to its levels and r²SCAN's", "program": "The DFT code and BoltzTraP2 26.3.1", "known_error": "In our only tests with gaps over 1 eV in r²SCAN, on three oxides and TiCoSb, whose gaps reach 2.2 eV, it fell short of all 14 measured coefficients, typically by a third."}, "notes": ["BoltzTraP2 interpolated the bands from 196 k-points that symmetry leaves distinct, and misses further points near the edges by about 1 meV.", "Each mass is that of one parabolic band with as many holes and the same conductivity or Seebeck coefficient.", "The values without an axis are for grains of all orientations side by side.", "While one sign of carrier conducts, the coefficient depends on how the relaxation time changes with energy, and not on its length. The second set of values has scattering in proportion to the density of states, which in doped crystals missed measurements by more, nearly always falling short, and sometimes had the wrong sign.", "Doping only moves the Fermi level in the static crystal's bands, which is crude at 10²¹ per cm³. Phonon drag and polarons are left out, and whether the crystal can be so doped or so heated isn't calculated.", "The remaining notes are on the crystal's structure and ground state.", "The gap in r²SCAN is typically 20 to 30% too narrow, by our tests."], "caution": "Some of these results are doubtful; see the notes after them.", "values": {"net_doping_per_cm3": [1e+18, 1e+19, 1e+20, 1e+21], "seebeck_coefficient_microvolt_per_K": {"300 K": [661, 463, 271, 120], "600 K": [797, 599, 403, 225], "900 K": [868, 670, 472, 281]}, "seebeck_coefficient_with_scattering_by_density_of_states_microvolt_per_K": {"300 K": [577, 381, 196, 43], "600 K": [694, 495, 299, 119], "900 K": [770, 571, 374, 186]}, "seebeck_coefficient_by_axis_microvolt_per_K": {"a": {"300 K": [660, 462, 269, 114], "600 K": [791, 593, 397, 218], "900 K": [864, 666, 468, 277]}, "c": {"300 K": [664, 467, 277, 135], "600 K": [814, 615, 419, 240], "900 K": [877, 679, 481, 288]}}, "conductivity_over_relaxation_time_1e18_per_ohm_m_s": {"300 K": [0.014, 0.14, 1.4, 12], "600 K": [0.01, 0.1, 1.0, 9.3], "900 K": [0.0079, 0.079, 0.79, 7.5]}, "conductivity_over_relaxation_time_by_axis_1e18_per_ohm_m_s": {"a": {"300 K": [0.016, 0.16, 1.6, 14], "600 K": [0.011, 0.11, 1.1, 9.9], "900 K": [0.0083, 0.083, 0.83, 7.8]}, "c": {"300 K": [0.011, 0.11, 1.1, 10], "600 K": [0.0089, 0.089, 0.88, 8.3], "900 K": [0.0072, 0.072, 0.72, 6.9]}}, "fermi_level_below_the_valence_band_top_eV": {"300 K": [-0.13, -0.07, 0.0, 0.09], "600 K": [-0.33, -0.21, -0.09, 0.04], "900 K": [-0.58, -0.4, -0.22, -0.03]}, "conductivity_mass_in_electron_masses": {"300 K": [2.0, 2.0, 2.0, 2.3], "600 K": [2.7, 2.7, 2.7, 3.0], "900 K": [3.6, 3.6, 3.6, 3.8]}, "seebeck_mass_in_electron_masses": {"300 K": [3.7, 3.7, 3.7, 4.5], "600 K": [5.3, 5.3, 5.3, 5.9], "900 K": [6.1, 6.1, 6.1, 6.3]}, "highest_power_factor_over_relaxation_time_1e10_W_per_m_K2_s": {"300 K": 18, "600 K": 47, "900 K": 59}, "doping_at_that_power_factor_per_cm3": {"300 K": 1e+21, "600 K": 1e+21, "900 K": 1e+21}, "seebeck_coefficient_at_that_power_factor_microvolt_per_K": {"300 K": 120, "600 K": 225, "900 K": 281}, "gap_of_these_bands_eV": 6.43}, "structure": {"cell": {"a": 4.603, "c": 14.594}, "sites": [["Sc", "3a", 0, 0, 0], ["Al", "3b", 0, 0, 0.5], ["B", "6c", 0, 0, 0.2425], ["O", "18f", 0.0226, 0.3097, 0.2443]], "relaxed_in": "r²SCAN", "starting_structure": "a calculated one, made by putting other elements into a structure from the Materials Project or the Crystallography Open Database and relaxing it with the learned potential PET-OMat"}, "ground_state": {"method": "r²SCAN", "program": "dft", "energy_above_hull_meV_per_atom": 2, "magnetic_order": "none"}, "notes_on_the_results": {"notes": ["The bands are r²SCAN's, corrected by a fit to HSE06's own levels at 62 k-points. Near the edges the fit misses a point that is left out of it by about 3 meV, on average.", "The bands have a gap of 6.43 eV, against a gap of 4.97 eV in r²SCAN with spin–orbit coupling.", "Within 0.3 eV of their top, the valence bands have maxima at Γ (one valley, shared by 2 bands) and at a point near k = (0.54, −0.19, 0.14) (6 valleys, 0.24 eV lower). Here k is in the reciprocal axes of the conventional cell. Valleys with a barrier of under 15 meV between them count as one.", "The highest power factor is sought among the dopings of 10¹⁷ to 10²¹ per cm³ that give the coefficient the carriers' own sign, and leave the Fermi level within 0.5 eV of the gap. At 300, 600 and 900 K it is still rising at one of those limits."]}, "run_times": {"this_property": ["r²SCAN+SOC single point with band energies, 3 runs (10 atoms, 100 k-points): from 8 s (bands at 37 k-points) to 12 s (bands at 78 k-points) on 16 vCPUs (AMD EPYC), summing to 31 s.", "r²SCAN+SOC single point with band energies (10 atoms, 100 k-points, bands at 14 k-points): 9 s on 4 vCPUs (AMD EPYC).", "Gaussian-process model of a hybrid's correction to the bands, 3 runs: 1 to 2 s each on 4 vCPUs (AMD EPYC), summing to 4 s.", "HSE06+SOC single point with band energies, 2 runs (10 atoms, 4×4×4 k-mesh, light settings): 49 s (bands at 28 k-points) and 50 s (bands at 20 k-points) on 16 vCPUs (AMD EPYC).", "BoltzTraP2, band interpolation and Boltzmann transport (10 atoms, 8 bands, 196 irreducible k-points): 6 s on 4 vCPUs (AMD EPYC).", "BoltzTraP2, band interpolation and search for valleys (10 atoms, 8 bands, 196 irreducible k-points): 3 s on 4 vCPUs (AMD EPYC).", "Together these used 36 vCPU-minutes."]}}